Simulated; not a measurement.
{"formula": "C4H22Cl3O10Pr", "space_group": "P-1", "property": "band gap under pressure", "method": {"name": "r²SCAN+rVV10, from cells of slightly less and more volume with the shape and atoms relaxed, at 0 K", "program": "our DFT code", "known_error": "In our tests of r²SCAN on nine mostly stiff crystals without moments, the gap's dE/d ln V was on average 1.0 eV from the measured one and its dE/dP 7 meV per GPa, though a soft crystal's error per GPa can be many times that; none of those tests used our PAW files with 4f in the core."}, "notes": ["Its molecules, chains or layers are only weakly bound to one another, so the modulus, and any slope per GPa, is rough.", "With 4f held in the core, the band edges are those of the other electrons, and the real crystal may have a 4f level between them.", "The remaining notes are on the crystal's structure and ground state.", "Pr is calculated as trivalent, with its 4f electrons held in the core, so their moment and levels are left out. Its PAW file is pslibrary's, regenerated with an added f projector that was set by agreement with VASP.", "Pr's filled 4f level can really lie above the anions' bands, and narrow the gap greatly.", "The gap in r²SCAN+rVV10 is usually too narrow, unless a real 4f level lies inside it."], "values": {"gap_slope_with_pressure_meV_per_GPa": 84.4, "gap_slope_with_log_volume_eV": -2.24, "least_direct_gap_slope_with_log_volume_eV": -2.53, "hydrostatic_bulk_modulus_GPa": 26.6}, "structure": {"cell": {"a": 7.393, "b": 10.087, "c": 10.25, "alpha": 85.45, "beta": 85.3, "gamma": 79.24}, "sites": [["Pr", "2i", 0.2345, 0.2421, 0.2549], ["H", "2i", 0.0231, 0.2585, 0.5351], ["H", "2i", 0.0744, 0.8001, 0.2543], ["H", "2i", 0.0697, 0.431, 0.6291], ["H", "2i", 0.089, 0.5356, 0.8491], ["H", "2i", 0.0932, 0.5199, 0.1185], ["H", "2i", 0.1029, 0.9778, 0.3788], ["H", "2i", 0.1203, 0.1409, 0.6839], ["H", "2i", 0.0964, 0.2308, 0.9804], ["H", "2i", 0.1336, 0.7782, 0.8621], ["H", "2i", 0.129, 0, 0.0681], ["H", "2i", 0.1878, 0.8127, 0.7144], ["H", "2i", 0.2184, 0.0227, 0.9032], ["H", "2i", 0.2606, 0.9939, 0.464], ["H", "2i", 0.274, 0.5825, 0.4973], ["H", "2i", 0.3592, 0.2468, 0.7298], ["H", "2i", 0.3751, 0.4095, 0.5263], ["H", "2i", 0.3941, 0.504, 0.2992], ["H", "2i", 0.4162, 0.1662, 0.6041], ["H", "2i", 0.4353, 0.3537, 0.0072], ["H", "2i", 0.4345, 0.8708, 0.0577], ["H", "2i", 0.4714, 0.5925, 0.8816], ["H", "2i", 0.513, 0.9638, 0.2273], ["C", "2i", 0.08, 0.4453, 0.5219], ["C", "2i", 0.2331, 0.0427, 0.0048], ["C", "2i", 0.267, 0.479, 0.4764], ["C", "2i", 0.4224, 0.9808, 0.0475], ["O", "2i", 0.0113, 0.8438, 0.3325], ["O", "2i", 0.0448, 0.4359, 0.1402], ["O", "2i", 0.0674, 0.3216, 0.4658], ["O", "2i", 0.0824, 0.8099, 0.7778], ["O", "2i", 0.1684, 0.0455, 0.4083], ["O", "2i", 0.2119, 0.1851, 0.0192], ["O", "2i", 0.2905, 0.4627, 0.3381], ["O", "2i", 0.3551, 0.1605, 0.6924], ["O", "2i", 0.4337, 0.0323, 0.1722], ["O", "2i", 0.4524, 0.3425, 0.1011], ["Cl", "2i", 0.1631, 0.7121, 0.0775], ["Cl", "2i", 0.3676, 0.4339, 0.8033], ["Cl", "2i", 0.4404, 0.8307, 0.5874]], "relaxed_in": "r²SCAN+rVV10", "starting_structure": "a measured one from the Crystallography Open Database"}, "ground_state": {"method": "r²SCAN+rVV10", "program": "our DFT code", "energy_above_hull_meV_per_atom": 67, "band_gap_eV": 5.61, "magnetic_order_without_4f_moments": "none"}, "notes_on_the_results": {"notes": ["With 2% less and more volume (steps of 0.02 in ln V), and the shape and atoms relaxed, the pressure changes by +0.56 and −0.50 GPa, which is a bulk modulus of 26.6 GPa. Each 1% of volume changes a by 0.41%, b by 0.27% and c by 0.39%, and the angles too.", "The r²SCAN+rVV10 gap changes by +45 meV when squeezed and by −45 meV when stretched, so dE/d ln V is −2.24 eV and dE/dP is 84.4 meV per GPa.", "The least direct gap changes by +50 meV when squeezed and by −51 meV when stretched, so its dE/d ln V is −2.53 eV and its dE/dP is 95.3 meV per GPa."]}, "run_times": {"this_property": ["Our DFT code, r²SCAN+rVV10 relaxation in a fixed cell, 9 runs (80 atoms, 60 k-points): from 44 s (4 steps) to 3.2 min (7 steps) on 16 vCPUs, summing to 13 min.", "Our DFT code, r²SCAN+rVV10 single point with band energies, 3 runs (80 atoms, bands at 65 k-points): from 21 s (18 k-points) to 59 s (12 k-points) on 16 vCPUs, summing to 2.2 min.", "Together these used 4.1 vCPU-hours."]}}